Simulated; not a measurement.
{"formula": "MnC6O2N6H8", "space_group": "C2/m", "property": "Bader charges", "method": {"name": "r²SCAN+rVV10, with Bader's analysis of the density", "program": "our DFT code", "known_error": "In our tests on over 100 crystals, our DFT code's and VASP's mean charges of an element differed by 0.01 e in the median, and by about 0.3 e at most, in perchlorates, where our DFT code's match a calculation with all the electrons."}, "notes": ["Sites are numbered by element in the order of the structure's list, and are given only where an element's atoms differ by 0.05 e or more.", "A Bader charge is not an oxidation state: in a salt it's usually smaller, and in an alloy it also counts how the atoms share the space.", "Our own script averages the atoms' charges, and gives any maximum of the density on a bond between two like atoms of a non-metal or metalloid to those atoms.", "The remaining notes are on the crystal's structure and ground state.", "Without a U, the gap in r²SCAN+rVV10 of a compound with moments on an open d shell can be several times too narrow.", "r²SCAN+rVV10 can choose the wrong magnetic order, or give one to a crystal that really has none."], "structure": {"cell": {"a": 12.052, "b": 7.484, "c": 6.427, "beta": 119.76}, "sites": [["Mn", "2a", 0, 0, 0], ["C", "4i", 0.2367, 0, 0.8848], ["C", "8j", 0.0835, 0.3486, 0.3563], ["O", "4i", 0.1918, 0, 0.0532], ["N", "4i", 0.377, 0, 0.5324], ["N", "8j", 0.0536, 0.2063, 0.2729], ["H", "4i", 0.1532, 0, 0.706], ["H", "4i", 0.2632, 0, 0.2182], ["H", "8j", 0.2064, 0.3801, 0.0928]], "relaxed_in": "r²SCAN+rVV10", "starting_structure": "a measured one from the Crystallography Open Database"}, "values": {"mean_charges_e": {"Mn": 1.62, "C": 1.33, "O": -1.21, "N": -1.45, "H": 0.19}, "charges_of_unlike_sites_e": {"C1": 0.45, "C2": 1.77, "N1": -1.52, "N2": -1.41, "H1": 0.07, "H2": 0.62, "H3": 0.03}, "mean_basin_volumes_Å3": {"Mn": 9.7, "C": 8.4, "O": 15.0, "N": 19.3, "H": 5.6}}, "ground_state": {"method": "r²SCAN+rVV10", "program": "our DFT code", "energy_above_hull_meV_per_atom": 295, "magnetic_order": "antiferromagnetic"}, "run_times": {"this_property": ["Our DFT code, r²SCAN+rVV10 single point with Bader charges (46 atoms, 90 k-points, spin-polarised): 93 s on 16 vCPUs (AMD EPYC)."]}}